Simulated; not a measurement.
{"formula": "LaAlO3", "space_group": "R-3c", "property": "a dopant's or impurity's charge states, levels and formation energy", "of": {"defect": "interstitial Co"}, "series": ["Guests between the atoms in LaAlO3 (R-3c)", "Co between the atoms in different crystals"], "results": {"r²SCAN": {"method": {"name": "r²SCAN supercell at one k-point, searched from several starting structures in PBEsol, corrected for its size, and set against HSE06's band edges, with the energies of the states that are stable or nearly so from a larger supercell of 200 atoms", "program": "VASP 6.6.1 for the supercells and the alignment of the band edges, and our DFT code for the host's permittivities, gap in HSE06 and competing phases, with our own scripts for the search, the relaxations and the size correction", "known_error": "As it's run here, against 10 measured levels of interstitials (all in Si or Ge), this method was 0.08 eV off on average, or 7% of the gap (18% at worst), where guessing mid-gap is 27% off. Any that it didn't find in the gap (2) count as at its edge. That passed our mark. The tests of the method as it's run here weren't blind: the calculation, and our rules for which values count, were refined after results on those cases had been seen, though nothing was fitted to them. Formation energies were checked only for 8 interstitial 3d metals in Si, and were 0.43 eV (16%) from measured ones on average, and mostly too low.", "formation_energies": "They are VASP's, all lowered by 0.06 eV, which is our DFT code's difference from it on single points at a charge of +1, each with its own elements. That is because VASP's PAW files here are lighter."}, "values": {"host_band_gap_in_HSE06_eV": 5.32, "stable_charges": [3, 2, 1, 0], "further_charges_may_be_stable": true, "transition_levels": [{"charges": "+3/+2", "above_valence_band_eV": 1.06, "below_conduction_band_eV": 4.26}, {"charges": "+2/+1", "above_valence_band_eV": 2.02, "below_conduction_band_eV": 3.3}, {"charges": "+1/0", "above_valence_band_eV": 4.11, "below_conduction_band_eV": 1.21}], "formation_energy_with_fermi_level_at_valence_band_top_eV": {"+4": -1.04, "+3": -1.55, "+2": -0.49, "+1": 1.53, "0": 5.63, "-1": 11.38}, "formation_energy_with_fermi_level_in_mid_gap_eV": 4.19, "growth_for_these_energies": {"favours_the_defect": "most", "chemical_potentials_from_elements_at_0_K_eV": {"Co": 0.0}, "in_equilibrium_with": ["elemental Co"]}, "unpaired_electrons": {"+3": 2, "+2": 1, "+1": 0, "0": 1}, "capture_of_a_carrier": {"charge_before": 2, "captures": "electron", "zero_phonon_line_eV": 3.3, "relaxation_energy_eV": 1.01, "mean_phonon_energy_meV": 67, "huang_rhys_factor": 15.0, "classical_barrier_to_nonradiative_capture_eV": 1.29, "emission_peak_if_radiative_eV": 2.29, "emission_width_at_300_K_eV": 0.66}}, "bader_charges": {"method": "Bader's partition of r²SCAN's density in our DFT code, on VASP's structures and spins, in units of e. They are usually much smaller than formal charges.", "by_the_cell's_charge": {"+3": {"guest": 1.23, "nearest_neighbours": [{"element": "O", "count": 4, "mean_charge": -1.36, "in_the_perfect_crystal": -1.58}]}, "+2": {"guest": 1.02, "nearest_neighbours": [{"element": "O", "count": 4, "mean_charge": -1.45, "in_the_perfect_crystal": -1.58}]}, "+1": {"guest": 0.72, "nearest_neighbours": [{"element": "O", "count": 4, "mean_charge": -1.5, "in_the_perfect_crystal": -1.58}]}, "0": {"guest": 0.46, "nearest_neighbours": [{"element": "La", "count": 2, "mean_charge": 1.86, "in_the_perfect_crystal": 2.15}, {"element": "O", "count": 4, "mean_charge": -1.55, "in_the_perfect_crystal": -1.58}]}}}, "second_code": {"method": "Our DFT code repeated the stable states in r²SCAN as single points on VASP's structures and spins, with its own PAW files and its own energies of the elements. It then searched each for a lower electronic state, with the spin free and the atoms held. The structures, the band edges, any change in a larger supercell and any hydrogen-like estimate are taken from the first calculation, so those aren't checked.", "levels_above_valence_band": {"(+3/+2)": {"VASP_eV": 1.06, "dft_eV": 1.09, "difference_as_percent_of_the_gap": 0.6}, "(+2/+1)": {"VASP_eV": 2.02, "dft_eV": 2.07, "difference_as_percent_of_the_gap": 0.8}, "(+1/0)": {"VASP_eV": 4.11, "dft_eV": 4.09, "difference_as_percent_of_the_gap": -0.4}}, "formation_energy_from_the_elements_in_mid_gap": {"VASP_eV": 4.25, "dft_eV": 4.19, "difference_as_percent": -1.5}, "search_by_charge": {"+3": "It found no state more than 0.05 eV lower.", "+2": "It found no state more than 0.05 eV lower.", "+1": "It found no state more than 0.05 eV lower.", "0": "It found no state more than 0.05 eV lower."}}, "g0w0": {"method": "Our DFT code ran G₀W₀ from r²SCAN, without spin–orbit coupling, on the host's own cell, with a k-mesh of 3×3×3, and on the defect's closed shells, with the supercell's 80 sites and one k-point. A closed shell's quasiparticle gives the level with the atoms held, and our own code corrects that for the cell's size, taking its charge as a point. VASP's energy of the relaxation that follows is added where an electron leaves, and subtracted where one arrives. A level that takes several electrons at once is the mean of its steps. These levels weren't converged in the cell's size or checked against measurements, and a d or f level can depend strongly on the functional from which G₀W₀ starts.", "host's_gap_eV": 5.89, "levels": {"(+2/+1)": {"r²SCAN's_level_as_percent_of_HSE06's_gap": 38, "G₀W₀'s_level_above_its_valence_band_eV": 2.2, "as_percent_of_its_gap": 37, "steps": [{"from_charge": 1, "to_charge": 2, "G₀W₀'s_level_with_the_atoms_held_eV": 1.28, "r²SCAN's_relaxation_energy_eV": 0.91, "change_in_a_larger_supercell_eV": 0.01}]}, "(+1/0)": {"r²SCAN's_level_as_percent_of_HSE06's_gap": 77, "G₀W₀'s_level_above_its_valence_band_eV": 4.32, "as_percent_of_its_gap": 73, "steps": [{"from_charge": 1, "to_charge": 0, "G₀W₀'s_level_with_the_atoms_held_eV": 5.52, "r²SCAN's_relaxation_energy_eV": 1.15, "change_in_a_larger_supercell_eV": -0.06}]}}}}, "HSE06": {"method": {"name": "HSE06 supercell at one k-point, with the atoms relaxed from where r²SCAN left them after a search in PBEsol, and corrected for its size, with r²SCAN's changes of energy in a larger supercell of 200 atoms", "program": "Our DFT code, after the semilocal runs in VASP 6.6.1, with our own scripts for the search, the relaxations and the size correction", "known_error": "As it's run here, against 9 measured levels of interstitials (all in Si or Ge), this method was 0.13 eV off on average, or 12% of the gap (28% at worst), where guessing mid-gap is 26% off. Any that it didn't find in the gap (2) count as at its edge. That missed our pass mark, since it lacked over a fifth of the levels. It gave no value for 1 more. The tests of the method as it's run here weren't blind: the calculation, and our rules for which values count, were refined after results on those cases had been seen, though nothing was fitted to them."}, "values": {"host_band_gap_eV": 5.48, "stable_charges": [3, 2, 1, 0], "transition_levels": [{"charges": "+3/+2", "above_valence_band_eV": 0.81, "below_conduction_band_eV": 4.67}, {"charges": "+2/+1", "above_valence_band_eV": 2.18, "below_conduction_band_eV": 3.3}, {"charges": "+1/0", "above_valence_band_eV": 4.22, "below_conduction_band_eV": 1.26}], "capture_of_a_carrier": {"charge_before": 2, "captures": "electron", "zero_phonon_line_eV": 3.3, "relaxation_energy_eV": 1.09, "mean_phonon_energy_meV": 70, "huang_rhys_factor": 15.6, "classical_barrier_to_nonradiative_capture_eV": 1.12, "emission_peak_if_radiative_eV": 2.21, "emission_width_at_300_K_eV": 0.7}}}, "DD-RSH-CAM": {"method": {"name": "DD-RSH-CAM supercell at one k-point, with the atoms relaxed from where r²SCAN left them after a search in PBEsol, and corrected for its size, with r²SCAN's changes of energy in a larger supercell of 200 atoms", "program": "Our DFT code, after the semilocal runs in VASP 6.6.1, with our own scripts for the search, the relaxations and the size correction", "known_error": "As it's run here, against 9 measured levels of interstitials (all in Si or Ge), this method was 0.23 eV off on average, or 20% of the gap (54% at worst), and mostly too high, where guessing mid-gap is 26% off. Any that it didn't find in the gap (2) count as at its edge. That missed our pass mark, since it lacked over a fifth of the levels. It gave no value for 1 more. The tests of the method as it's run here weren't blind: the calculation, and our rules for which values count, were refined after results on those cases had been seen, though nothing was fitted to them."}, "values": {"stable_charges": null, "transition_levels": null}}}, "agreement": "The functionals r²SCAN and HSE06 agree that this defect can turn positive (a donor level), and that it is stable at a charge of +3, +2, +1 and 0. A level counts here however deep it is, and needn't dope the crystal. Further charges may be stable in r²SCAN. The defect has no settled list of charges in DD-RSH-CAM. Of the levels that can be compared, (+3/+2) differs most: r²SCAN and HSE06 put it 20% and 15% of the way up their gaps, and differ by 5% of the gap. Levels that aren't settled in DD-RSH-CAM are left out of this comparison, and may differ more. These results aren't independent: the hybrids start from r²SCAN's structures and spins, or from each other's, and try no other charge, and r²SCAN takes HSE06's band edges. At a charge of +5 their spins differ, with a net moment of 0 μB in r²SCAN, 4 μB in HSE06 and 4 μB in DD-RSH-CAM.", "formation_energy_from_the_elements_in_mid_gap": {"about": "The guest comes from its element at 0 K, and any atom that it replaces returns to its own, so no compound limits their chemical potentials. The Fermi level is in the middle of HSE06's gap, and each method has its own lowest charge there. The elements have r²SCAN's structures and magnetic orders in each method, but for weak moments and moves worth under 0.05 eV, and any change that r²SCAN found in a larger supercell is added in each. Unless it's noted otherwise, the r²SCAN and rev-vdW-DF2 values are VASP's, shifted by our DFT code's difference from it on single points in r²SCAN. The HSE06 value comes from the same code and supercells as its levels, with no dispersion forces. The rev-vdW-DF2 value comes from single points in VASP on r²SCAN's structures and spins, at each charge within 0.5 eV of the lowest in r²SCAN. HSE06's and rev-vdW-DF2's formation energies haven't been checked against measurements. HSE06's value rests on elemental Co, and a hybrid is poorly suited to a magnetic metal.", "r²SCAN": {"program": "VASP, shifted towards our DFT code", "charge": 1, "energy_eV": 4.19}, "HSE06": {"program": "our DFT code", "charge": 1, "energy_eV": 3.81, "by_charge_with_fermi_level_at_valence_band_top_eV": {"+3": -1.91, "+2": -1.1, "+1": 1.07, "0": 5.3}}, "rev-vdW-DF2": {"program": "VASP, shifted towards our DFT code", "charge": 1, "energy_eV": 4.25}, "agreement": {"on_the_sign": "they agree", "spread_eV": 0.44, "spread_as_percent_of_the_mean_size": 11}}, "explaining_quantities": {"about": "These are for the first supercell, and the charges that came out stable, except those whose energy is only an estimate. Each functional relaxes from the last one's structure, and stops once it's predicted to gain under 8 meV more (16 in r²SCAN, after its first step), so distances may be a few hundredths of an Å off its own minimum, or still the last one's. One k-point can split bonds that should be equal, by as much as 6% for a soft centre in a narrow gap, and so a splitting of that size doesn't show a real distortion. A guest's move off its site may be false too. Orbitals are Kohn–Sham ones at the supercell's one k-point, which misses the band edges, and count from that functional's own valence-band top with no correction for the cell's charge, so they aren't transition levels. The nearest atoms needn't all be bonded.", "host_band_edges_on_r²SCAN's_structure_with_the_mean_potentials_aligned": {"r²SCAN": {"valence_band_top_eV": 0.0, "conduction_band_bottom_eV": 4.39}, "HSE06": {"valence_band_top_eV": -0.78, "conduction_band_bottom_eV": 4.54}}, "host_static_permittivity_in_r²SCAN_principal_values": [26.1, 26.1, 29.2], "r²SCAN": {"moments_and_shares": "within VASP's atomic spheres", "by_charge": {"+3": {"nearest_atoms_Å": {"O": [1.79, 1.79, 1.8, 1.8]}, "largest_move_of_a_host_atom_Å": 0.59, "the_cell's_moment_μB": 2, "moment_on_the_guest_μB": 1.37, "highest_filled_orbital": {"eV": -0.17, "percent_on_the_guest": 1}, "lowest_empty_orbital": {"eV": 0.72, "percent_on_the_guest": 66}}, "+2": {"nearest_atoms_Å": {"O": [1.81, 1.81, 1.89, 1.89]}, "largest_move_of_a_host_atom_Å": 0.54, "the_cell's_moment_μB": 1, "moment_on_the_guest_μB": 0.86, "highest_filled_orbital": {"eV": 0.45, "percent_on_the_guest": 67}, "lowest_empty_orbital": {"eV": 1.73, "percent_on_the_guest": 77}}, "+1": {"nearest_atoms_Å": {"O": [1.9, 1.9, 1.91, 1.91], "La": [2.34, 2.34]}, "largest_move_of_a_host_atom_Å": 0.45, "the_cell's_moment_μB": 0, "highest_filled_orbital": {"eV": 1.21, "percent_on_the_guest": 74}, "lowest_empty_orbital": {"eV": 4.0, "percent_on_the_guest": 72}}, "0": {"nearest_atoms_Å": {"O": [2.02, 2.02, 2.04, 2.04], "La": [2.27, 2.28]}, "largest_move_of_a_host_atom_Å": 0.38, "the_cell's_moment_μB": 1, "moment_on_the_guest_μB": 0.98, "highest_filled_orbital": {"eV": 3.02, "percent_on_the_guest": 74}, "lowest_empty_orbital": {"eV": 4.64, "percent_on_the_guest": 3}}}}, "HSE06": {"moments_and_shares": "Hirshfeld's and Voronoi's, in our DFT code", "by_charge": {"+3": {"nearest_atoms_Å": {"O": [1.78, 1.78, 1.78, 1.78]}, "largest_move_of_a_host_atom_Å": 0.62, "the_cell's_moment_μB": 2, "moment_on_the_guest_μB": 1.55, "highest_filled_orbital": {"eV": -0.15, "percent_on_the_guest": 0}, "lowest_empty_orbital": {"eV": 2.35, "percent_on_the_guest": 67}}, "+2": {"nearest_atoms_Å": {"O": [1.81, 1.81, 1.88, 1.88]}, "largest_move_of_a_host_atom_Å": 0.56, "the_cell's_moment_μB": 1, "moment_on_the_guest_μB": 0.89, "highest_filled_orbital": {"eV": 0.11, "percent_on_the_guest": 40}, "lowest_empty_orbital": {"eV": 3.81, "percent_on_the_guest": 72}}, "+1": {"nearest_atoms_Å": {"O": [1.91, 1.91, 1.91, 1.91], "La": [2.35, 2.35]}, "largest_move_of_a_host_atom_Å": 0.45, "the_cell's_moment_μB": 0, "highest_filled_orbital": {"eV": 1.05, "percent_on_the_guest": 68}, "lowest_empty_orbital": {"eV": 5.63, "percent_on_the_guest": 2}}, "0": {"nearest_atoms_Å": {"O": [2.04, 2.04, 2.04, 2.04], "La": [2.28, 2.28]}, "largest_move_of_a_host_atom_Å": 0.38, "the_cell's_moment_μB": 1, "moment_on_the_guest_μB": 0.99, "highest_filled_orbital": {"eV": 2.59, "percent_on_the_guest": 62}, "lowest_empty_orbital": {"eV": 5.72, "percent_on_the_guest": 2}}}}, "DD-RSH-CAM": {"moments_and_shares": "Hirshfeld's and Voronoi's, in our DFT code", "by_charge": {"+5": {"is_settled": false, "nearest_atoms_Å": {"O": [1.77, 1.78, 1.78, 1.78]}, "largest_move_of_a_host_atom_Å": 0.67, "the_cell's_moment_μB": 4, "moment_on_the_guest_μB": 1.88, "highest_filled_orbital": {"eV": -0.11, "percent_on_the_guest": 0}, "lowest_empty_orbital": {"eV": 2.6, "percent_on_the_guest": 0}}, "+3": {"is_settled": false, "nearest_atoms_Å": {"O": [1.78, 1.78, 1.78, 1.78]}, "largest_move_of_a_host_atom_Å": 0.64, "the_cell's_moment_μB": 2, "moment_on_the_guest_μB": 1.87, "highest_filled_orbital": {"eV": -0.15, "percent_on_the_guest": 0}, "lowest_empty_orbital": {"eV": 4.62, "percent_on_the_guest": 48}}, "+2": {"is_settled": false, "nearest_atoms_Å": {"O": [1.81, 1.81, 1.88, 1.88]}, "largest_move_of_a_host_atom_Å": 0.59, "the_cell's_moment_μB": 1, "moment_on_the_guest_μB": 0.95, "highest_filled_orbital": {"eV": -0.12, "percent_on_the_guest": 1}, "lowest_empty_orbital": {"eV": 6.44, "percent_on_the_guest": 52}}, "+1": {"is_settled": false, "nearest_atoms_Å": {"O": [1.91, 1.91, 1.91, 1.91], "La": [2.38, 2.38]}, "largest_move_of_a_host_atom_Å": 0.48, "the_cell's_moment_μB": 0, "highest_filled_orbital": {"eV": 1.06, "percent_on_the_guest": 69}, "lowest_empty_orbital": {"eV": 6.64, "percent_on_the_guest": 2}}, "0": {"is_settled": false, "nearest_atoms_Å": {"O": [2.03, 2.04, 2.04, 2.04], "La": [2.3, 2.3]}, "largest_move_of_a_host_atom_Å": 0.4, "the_cell's_moment_μB": 1, "moment_on_the_guest_μB": 1.25, "highest_filled_orbital": {"eV": 3.53, "percent_on_the_guest": 59}, "lowest_empty_orbital": {"eV": 6.73, "percent_on_the_guest": 3}}, "-1": {"is_settled": false, "nearest_atoms_Å": {"O": [2.04, 2.04, 2.05, 2.05], "La": [2.38, 2.39]}, "largest_move_of_a_host_atom_Å": 0.49, "the_cell's_moment_μB": 0, "moment_on_the_guest_μB": 1.4, "highest_filled_orbital": {"eV": 5.5, "percent_on_the_guest": 4}, "lowest_empty_orbital": {"eV": 6.81, "percent_on_the_guest": 2}}}}}, "structure": {"host": {"relaxed_in": "r²SCAN", "relaxed_by": "our DFT code", "cell": {"a": 5.369, "c": 13.111}, "sites": [["La", "6a", 0, 0, 0.25], ["Al", "6b", 0, 0, 0], ["O", "18e", 0.47, 0, 0.25]], "starting_structure": "a measured one from the Crystallography Open Database"}, "defect_in_r²SCAN": {"supercell_vectors_Å": [[-5.369, 3.1, 8.74], [-5.369, -3.1, -8.74], [0.0, -6.199, 8.74]], "the_16_nearest_atoms_from_the_guest_by_charge_Å": {"+3": [["O", 0.09, -1.41, -1.1], ["O", -0.09, 1.41, 1.1], ["O", -1.3, 0.72, -1.01], ["O", 1.3, -0.72, 1.01], ["La", -1.76, -1.04, 1.42], ["La", 1.76, 1.05, -1.42], ["Al", 1.38, 0.79, 2.23], ["Al", -1.38, -0.79, -2.23], ["Al", -1.37, 2.38, -0.01], ["Al", 1.37, -2.38, 0.01], ["O", 0.12, 2.99, -1.05], ["O", -0.12, -3.0, 1.05], ["O", 2.58, 1.64, 1.0], ["O", -2.58, -1.64, -1.0], ["O", 0.07, -0.11, 3.31], ["O", -0.07, 0.11, -3.31]], "+2": [["O", -1.32, 0.72, -1.01], ["O", 1.32, -0.72, 1.01], ["O", 0.11, -1.48, -1.18], ["O", -0.11, 1.48, 1.18], ["La", 1.72, 1.02, -1.39], ["La", -1.72, -1.02, 1.4], ["Al", 1.36, 0.79, 2.21], ["Al", -1.36, -0.8, -2.22], ["Al", -1.35, 2.36, 0.0], ["Al", 1.35, -2.36, -0.01], ["O", 0.13, 2.99, -1.05], ["O", -0.13, -2.99, 1.05], ["O", 2.58, 1.66, 1.0], ["O", -2.59, -1.66, -1.0], ["O", -0.08, 0.12, -3.33], ["O", 0.08, -0.12, 3.33]], "+1": [["O", -1.43, 0.73, -1.02], ["O", 1.43, -0.73, 1.02], ["O", 0.08, -1.52, -1.16], ["O", -0.08, 1.52, 1.17], ["La", 1.65, 0.97, -1.35], ["La", -1.65, -0.97, 1.35], ["Al", -1.35, -0.78, -2.2], ["Al", 1.36, 0.78, 2.2], ["Al", -1.35, 2.35, 0.0], ["Al", 1.36, -2.35, 0.0], ["O", 0.09, 2.97, -1.11], ["O", -0.09, -2.97, 1.11], ["O", -0.06, 0.15, -3.27], ["O", 0.06, -0.15, 3.28], ["O", 2.62, 1.7, 1.07], ["O", -2.62, -1.7, -1.08]], "0": [["O", -1.51, 0.78, -1.1], ["O", 1.51, -0.78, 1.1], ["O", -0.07, 1.62, 1.23], ["O", 0.08, -1.62, -1.23], ["La", -1.61, -0.94, 1.31], ["La", 1.61, 0.94, -1.31], ["Al", -1.35, -0.78, -2.2], ["Al", 1.35, 0.78, 2.19], ["Al", -1.35, 2.34, 0.0], ["Al", 1.36, -2.34, 0.0], ["O", 0.1, 2.98, -1.1], ["O", -0.09, -2.98, 1.1], ["O", -0.06, 0.14, -3.29], ["O", 0.07, -0.15, 3.29], ["O", -2.61, -1.7, -1.08], ["O", 2.62, 1.7, 1.08]]}}}, "notes": {"on all the methods": ["Charges from +5 to −1 were calculated, in a supercell of 80 atoms whose images lie 10.7 Å apart. There, at one mean-value k-point, away from Γ, VASP relaxed 112 defect structures with PBEsol, and then, with r²SCAN, the best at each charge that the defect held. A relaxation stops, often at its first step in the second functional, once it is predicted to gain under 4 meV more in the first or 8 meV in the second (16 after its first step), and that gain is counted. One that runs out of steps may have up to 50 meV left. The size correction (after Kumagai and Oba) uses a static permittivity of 26 to 29 by axis. Of the structures in PBEsol, 72 began from random places, at charges of +5, +3, +2, +1, 0 and −1, and one of these came to no usable end. Where PBEsol left other forms near the best there, the lowest few were relaxed in r²SCAN too. Last, four in PBEsol began from the best structure of a nearby charge. That stage found no clearly lower state that is counted. Since the first supercell's size can decide between close structures, one more of them, at a charge of +2, was relaxed in r²SCAN in a larger one too. No clearly lower state came of that.", "Only its likeliest places and some random ones were calculated, so a lower one may have been missed.", "A guest that takes a host atom's site, and leaves that atom between the others, can count as this defect too, but the search often misses such forms. The values aren't compared with those of the two as separate defects, which may cost less.", "Every value leaves out spin–orbit coupling, which in r²SCAN hardly changes the host's gap.", "The host was relaxed with its symmetry kept. On a coarser k-mesh that both codes took, VASP's gap with the supercell's PAW files differs from our DFT code's in HSE06 by +0.005 eV (+0.1%), and in DD-RSH-CAM by +0.012 eV (+0.2%).", "DD-RSH-CAM's share of exact exchange comes from the electronic permittivity in r²SCAN, and wasn't made self-consistent. Fitted to the screening in the random-phase approximation on r²SCAN's bands, its inverse range is 1.53 Å⁻¹.", "The search can still miss a lower structure. In 91 settled defects of a random sample, twelve further random starting structures at each charge that they held lowered the least energy at some Fermi level by over 0.1 eV in 11, in r²SCAN's first supercell. The median of those falls was 0.4 eV (17% of the gap), and the largest 1.9 eV. Counting unstable charges too, 27 of 424 states fell by over 0.1 eV. This record's values include no such further random structures.", "To scale any error here, 0.1 eV is 1.9% of this crystal's gap in HSE06. The tests and other runs of ours that the methods' notes cite mostly used earlier builds of the programs."], "on r²SCAN": ["At a charge of +5, HSE06's search found another spin lower, by up to 1.51 eV. That may not have been run or counted in r²SCAN, so its energy there may be too high, and a level wrong or missing.", "Aligned by the mean electrostatic potential, HSE06's valence-band top lies 0.78 eV below r²SCAN's, and its conduction-band bottom 0.14 eV above r²SCAN's, whose gap is 4.39 eV with the supercell's settings. Unless it is said below, a deep level stays put while those edges move, so its depth changes by that edge's shift.", "With r²SCAN, VASP also relaxed the states that are stable or nearly so in a larger supercell, of 200 atoms whose images lie 14.2 Å apart, and corrected them likewise. That changed their energies by −0.02 eV at +3, +0.05 eV at +2, +0.06 eV at +1 and 0.00 eV at 0. One more state was run in that cell, but at a charge of +5, not every run there finished and came to rest, so its energy is less sure. The results include those changes, while the structures and the relaxation that follows a capture are the first cell's. Any other charge takes the change of the nearest one that was repeated. Counting from the valence-band top, the first cell alone gave (+3/+2) at 0.99 eV; (+2/+1) at 2.01 eV; (+1/0) at 4.16 eV.", "No negative state was found to be stable in the gap (though the crossing (0/−1) lies only 0.43 eV inside the conduction band).", "At a charge of +3, with two unpaired electrons and 69% of the atoms' spin on one Co, it has 4 O at 1.80 Å. At a charge of +2, with one unpaired electron and 79% of the atoms' spin on one Co, it has 4 O at 1.81 to 1.89 Å. At a charge of +1, it has 4 O at 1.91 Å. At a charge of 0, with one unpaired electron and 79% of the atoms' spin on one Co, it has 4 O at 2.03 Å and 2 La at 2.28 Å.", "At a charge of +2 the defect can capture an electron from the conduction-band bottom, which frees 3.30 eV. The atoms then move, by 2.7 amu^½ Å in mass-weighted distance, and give 1.01 eV to phonons, so the emission peaks at 2.29 eV. Of that relaxation, 0.42 eV is the correction for the cell's size, mostly for the ions' polarisation beyond it. The motion and its forces are only those within the cell. By the forces that set off that motion, the phonons' mean energy is 67 meV, and so the Huang–Rhys factor is 15. That makes the band 0.61 eV wide at half its height in the cold, and 0.66 eV at 300 K. The two states' parabolas cross 1.3 eV up, which is the classical barrier to capture without light. Any error in HSE06's gap passes into these energies. Stiff modes rule the phonons' mean energy, so the Huang–Rhys factor is a lower bound. This isn't the light of a transition within Co's own d or f shells, which wasn't calculated. In our tests of an earlier version of this method in GaN, emission peaks were 0.15 to 0.9 eV too low, or 4 to 26% of its gap.", "Where Co has a partly filled d or f shell, its levels are less sure, since r²SCAN misplaces such a shell. At a charge of +5 a state with four unpaired electrons lay lowest in PBEsol, but had some of its charge in a band. So the one that was kept, with no unpaired electrons, may be an excited state, and that charge more stable than it seems. Much of the conduction-band bottom lies on La, whose 4f levels r²SCAN misplaces, so the defect's levels are less sure than usual.", "No formation energy is given at a charge of +5, where the spin that lay lowest in PBEsol had some of its charge in a band, so that the one that was kept may be an excited state.", "With the Fermi level less than 0.52 eV above the valence-band top its energy is below zero, so it would form until it had pushed the Fermi level back.", "At a charge of +4, where it isn't stable, the last carriers may be the band's own, which only so small a cell holds near the defect. The size correction reaches 1.9 eV in the first supercell, so the energy at a charge of +4 is less sure. HSE06 often makes so wide a gap too narrow, by a few tenths of an eV or, in the widest, by over 2 eV, so levels may lie further from one edge or both than is given, and one just inside the true gap may be missed. The edges' error also passes into the formation energies of charged states, and of those with a shallow or localised carrier.", "The chemical potentials rest on energies at 0 K in r²SCAN, by our DFT code, of the elements, the host and any competing phases, each relaxed within its symmetry and searched for lower magnetic states in small cells. Those phases were picked from lists of known and predicted crystals by earlier calculations and learned potentials' estimates, so one may have been missed. Unmeasured cells that seem to be only the host with a little of the guest weren't counted.", "Only the nearest neighbours are listed, so longer bonds may be left out."], "on HSE06": ["Our DFT code then relaxed the perfect cell and eight of the defect's structures in HSE06, on the same lattice. The perfect cell's atoms moved by up to 0.03 Å, which gained 0.03 eV, and the defect's structures were given the same moves beforehand. The valence-band top and the gap of 5.48 eV are HSE06's by our DFT code for the crystal's own cell, whose atoms were relaxed likewise, but on a k-mesh and with its symmetry kept. That widened the gap by 0.16 eV.", "At each structure's end our DFT code searched for a lower electronic state, with the net spin free. The atoms were held in that search, so it can miss a state that is lower only once they have moved. At a charge of +5 the state that counts is that search's, with four unpaired electrons, and lies 1.51 eV below the state with no net spin from which the search began, which is part of its gain on relaxing.", "With r²SCAN, VASP also relaxed the states that are stable or nearly so in a larger supercell, of 200 atoms whose images lie 14.2 Å apart, and corrected them likewise. That changed their energies by −0.02 eV at +3, +0.05 eV at +2, +0.06 eV at +1 and 0.00 eV at 0. One more state was run in that cell, but at a charge of +5, not every run there finished and came to rest, so its energy is less sure. HSE06 wasn't run in that cell, and its energies at those charges are given the same changes. Any other charge takes the change of the nearest one that was repeated.", "As the Fermi level rises through the gap, the defect's charge goes from +3 to +2, then +1, then 0. (+3/+2) lies 0.81 eV above the valence-band top and 4.67 eV below the conduction-band bottom. (+2/+1) lies 2.18 eV above the valence-band top and 3.30 eV below the conduction-band bottom. (+1/0) lies 4.22 eV above the valence-band top and 1.26 eV below the conduction-band bottom. No negative state was found to be stable in the gap.", "Counting from the valence-band top, the study from r²SCAN's energies, in HSE06's gap of 5.32 eV on r²SCAN's structure, has (+3/+2) at 1.06 eV; (+2/+1) at 2.02 eV; (+1/0) at 4.11 eV.", "At a charge of +3, with two unpaired electrons and 76% of the atoms' spin on one Co, it has 4 O at 1.78 Å. At a charge of +2, with one unpaired electron and 82% of the atoms' spin on one Co, it has 4 O at 1.81 to 1.88 Å. At a charge of +1, it has 4 O at 1.91 Å. At a charge of 0, with one unpaired electron and 81% of the atoms' spin on one Co, it has 4 O at 2.04 Å and 2 La at 2.28 Å.", "The defect's own relaxation in HSE06 gained 1.61 eV at +5, 0.21 eV at +4, 0.07 eV at +3, 0.03 eV at +2, 0.02 eV at +1, 0.02 eV at 0 and 0.04 eV at −1.", "At a charge of +2 the defect can capture an electron from the conduction-band bottom, which frees 3.30 eV. The atoms then move, by 2.9 amu^½ Å in mass-weighted distance, and give 1.09 eV to phonons, so the emission peaks at 2.21 eV. Of that relaxation, 0.42 eV is the correction for the cell's size, mostly for the ions' polarisation beyond it. The motion and its forces are only those within the cell. By the forces that set off that motion, the phonons' mean energy is 70 meV, and so the Huang–Rhys factor is 16. That makes the band 0.65 eV wide at half its height in the cold, and 0.70 eV at 300 K. The two states' parabolas cross 1.1 eV up, which is the classical barrier to capture without light. Any error in HSE06's gap passes into these energies. Stiff modes rule the phonons' mean energy, so the Huang–Rhys factor is a lower bound. This isn't the light of a transition within Co's own d or f shells, which wasn't calculated. This hybrid's light, as it's calculated here, wasn't checked against measurement.", "Where Co has a partly filled d or f shell, its levels are less sure, since its starting structures and spins come from semilocal functionals, and a hybrid too can misplace such a shell. Much of the conduction-band bottom lies on La, whose 4f levels r²SCAN misplaces, so the defect's levels are less sure than usual.", "HSE06 often makes so wide a gap too narrow, by a few tenths of an eV or, in the widest, by over 2 eV, so levels may lie further from one edge or both than is given, and one just inside the true gap may be missed.", "Only the nearest neighbours are listed, so longer bonds may be left out."], "on DD-RSH-CAM": ["Our DFT code then relaxed the perfect cell and eight of the defect's structures in DD-RSH-CAM, on the same lattice. The perfect cell's atoms moved by up to 0.02 Å, which gained 0.02 eV, and the defect's structures were given the same moves beforehand. The valence-band top and the gap of 6.42 eV are DD-RSH-CAM's by our DFT code for the crystal's own cell, whose atoms were relaxed likewise, but on a k-mesh and with its symmetry kept. That widened the gap by 0.10 eV. DD-RSH-CAM's share of exact exchange falls from 100% at short range to 23% at long range, which is the inverse of the crystal's electronic permittivity, and is half way between at 0.3 Å.", "At each structure's end our DFT code searched for a lower electronic state, with the net spin free. The atoms were held in that search, so it can miss a state that is lower only once they have moved. At a charge of +5 the state that counts is that search's, with four unpaired electrons, and lies 2.97 eV below the state with no net spin from which the search began, which is part of its gain on relaxing. At a charge of +1 it found a state 0.06 eV lower, with a net moment of 0.0 μB, which isn't counted, since its own run didn't stay in it. At a charge of −1 the state that counts is that search's, with opposed moments and no net spin, and lies 1.91 eV below the state with no net spin from which the search began, which is part of its gain on relaxing.", "With r²SCAN, VASP also relaxed the states that are stable or nearly so in a larger supercell, of 200 atoms whose images lie 14.2 Å apart, and corrected them likewise. That changed their energies by −0.02 eV at +3, +0.05 eV at +2, +0.06 eV at +1 and 0.00 eV at 0. One more state was run in that cell, but at a charge of +5, not every run there finished and came to rest, so its energy is less sure. DD-RSH-CAM wasn't run in that cell, and its energies at those charges are given the same changes. Any other charge takes the change of the nearest one that was repeated.", "Its levels in DD-RSH-CAM aren't settled, since at a charge of −1 a carrier has a wide orbital, which in so small a cell gains up to 0.4 eV too much by exchange with itself.", "Counting from the valence-band top, the study from r²SCAN's energies, in HSE06's gap of 5.3 eV, has (+3/+2) at 1.06 eV; (+2/+1) at 2.02 eV; (+1/0) at 4.11 eV. That puts (+3/+2) 4.26 eV, (+2/+1) 3.30 eV and (+1/0) 1.21 eV below HSE06's conduction-band bottom.", "These further numbers aren't settled. By DD-RSH-CAM's own states, at +5, +4, +3, +2, +1, 0 and −1, (+5/+3) lies 0.65 eV above the valence-band top, (+3/+2) lies 1.59 eV above the valence-band top, (+2/+1) lies 2.91 eV below the conduction-band bottom, (+1/0) lies 1.12 eV below the conduction-band bottom and (0/−1) lies 0.21 eV below the conduction-band bottom. The energy of so spread an electron depends on the cell. At its one k-point, the perfect crystal's lowest empty level lies 0.48 eV above the conduction-band bottom, and the electron gains up to 0.42 eV by exchange with itself."]}, "run_times": ["HSE06 single point, with a search for lower states, in our DFT code, 2 runs (80 to 81 atoms): 181 to 240 s each on 8 vCPUs (AMD EPYC, Intel Xeon).", "HSE06 relaxation, with a search for lower states, in our DFT code, 9 runs (80 to 81 atoms): 300 to 8,963 s each on 8 vCPUs (AMD EPYC, Intel Xeon).", "HSE06 band edges of the host in our DFT code (10 atoms): 9 s on 16 vCPUs (AMD EPYC).", "HSE06 relaxation of the host's own cell in our DFT code (10 atoms): 35 s on 8 vCPUs (Intel Xeon).", "HSE06 band edges of the host in our DFT code (10 atoms): 36 s on 8 vCPUs (Intel Xeon).", "DD-RSH-CAM single point, with a search for lower states, in our DFT code (80 atoms): 349 s on 8 vCPUs (AMD EPYC).", "DD-RSH-CAM relaxation, with a search for lower states, in our DFT code, 10 runs (80 to 81 atoms): 354 to 15,629 s each on 8 vCPUs (AMD EPYC, Intel Xeon).", "DD-RSH-CAM band edges of the host in our DFT code (10 atoms): 19 s on 16 vCPUs (AMD EPYC).", "DD-RSH-CAM relaxation of the host's own cell in our DFT code (10 atoms): 54 s on 8 vCPUs (Intel Xeon).", "DD-RSH-CAM band edges of the host in our DFT code (10 atoms): 38 s on 8 vCPUs (AMD EPYC).", "HSE06 single point of a reference in our DFT code (2 atoms): 372 s on 8 vCPUs (AMD EPYC).", "r²SCAN single point, with a search for lower states, in our DFT code, 5 runs (80 to 81 atoms): 42 to 267 s each on 8 vCPUs (AMD EPYC, Intel Xeon).", "r²SCAN single point of a reference in our DFT code (2 atoms): 17 s on 8 vCPUs (AMD EPYC).", "G₀W₀ of the host in our DFT code (10 atoms): 23 s on 16 vCPUs (Intel Xeon).", "G₀W₀ of a doped supercell in our DFT code (81 atoms): 69 s on 16 vCPUs (AMD EPYC)."]}